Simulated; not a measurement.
{"formula": "La2MgCu4Ga3", "space_group": "P-4m2", "property": "optical response and colour of a metal", "method": {"name": "r²SCAN", "program": "dft", "known_error": "In our tests on 21 metals, its reflectance near 633 nm missed the measured one by 4 percentage points in the median, but by 19 to 28 in copper, TiN and AuAl₂, and in an earlier test by 38 in VN."}, "notes": ["The spectrum is that of independent particles, without local fields or spin–orbit coupling. The free electrons' damping isn't calculated, but taken as 0.1 eV. The transitions between bands are smeared by 0.1 eV, and their lifetimes, which would smooth peaks and dips, are left out.", "A reflectance is a flat surface's at normal incidence, and the colour is that of its mirror reflection in daylight. They and ε are means over polarisations. The film is free-standing and has that mean ε, and the sunlight is AM1.5G. The sphere is far smaller than the wavelength, and a value for a range is a mean over photon energy.", "r²SCAN puts the filled d bands of Cu too high, so any transitions from them begin too low, in a true metal by some tenths of an eV. r²SCAN misplaces the f levels of La, so the transitions from or to them are unreliable.", "The lowest plasmon is taken as the first energy at which ε₁ rises through zero with an ε₂ under 2, or under 5 if that zero is sharp. The strongest peak of energy loss can lie far higher. Over 8 eV ε₁ often grazes zero, so the plasmon can be many eV wide, and another zero could have counted. Its energy hasn't been tested against measurement."], "structure": {"cell": {"a": 4.352, "c": 9.972}, "sites": [["La", "2g", 0, 0.5, 0.2661], ["Mg", "1a", 0, 0, 0], ["Cu", "1c", 0.5, 0.5, 0.5], ["Cu", "1d", 0, 0, 0.5], ["Cu", "2g", 0, 0.5, 0.8647], ["Ga", "1b", 0.5, 0.5, 0], ["Ga", "2g", 0, 0.5, 0.6229]], "relaxed_in": "r²SCAN", "starting_structure": "a calculated one from the Alexandria database"}, "values": {"unscreened_plasma_energy_of_free_electrons_eV": 3.96, "least_unscreened_plasma_energy_over_polarisations_eV": 3.26, "polarisation_of_plasmon_and_onset": "across c", "lowest_plasmon_eV": 12.82, "interband_onset_eV": null, "reflectance_percent": {"450 nm": 51, "550 nm": 50, "633 nm": 58, "650 nm": 60}, "permittivity_at_633_nm": {"ε1": -5.3, "ε2": 12}, "interband_ε2": {"0.5 eV": 110, "0.75 eV": 56, "1 eV": 35, "1.25 eV": 27, "1.5 eV": 18, "2 eV": 12, "3 eV": 8.0, "5 eV": 7.7}, "plasmonic_quality_−ε1/ε2_at_633_nm": 0.45, "colour_CIELAB": {"L*": 77, "a*": 3, "b*": 2, "C*": 4}, "sunlight_absorbed_by_an_opaque_piece_percent": 37, "daylight_through_a_10_nm_film_percent": 34, "width_of_hyperbolic_range_eV": 0.0, "absorption_of_a_small_sphere_in_water_um2_per_um3": {"400 to 700 nm": 24, "700 to 1350 nm": 5.3}, "mean_interband_ε2_from_800_to_2500_nm": 44}, "ground_state": {"method": "r²SCAN", "program": "dft", "energy_above_hull_meV_per_atom": 58, "magnetic_order": "none"}, "notes_on_the_results": {"notes": ["The free electrons' plasma energy is 3.96 eV (4.3 across c and 3.3 along c). The plasmon is given for light polarised across c, where the crystal conducts best. That polarisation's ε₁ first rises through zero at 3.19 eV, but with an ε₂ of 7.0 that is too damped to count as a plasmon. The lowest zero that is sharp, or has little loss, is the plasmon at 12.82 eV.", "For light polarised across c, the ε₂ of the transitions between bands is already over 1 at 0.3 eV, the lowest energy that is looked at, so no onset is given. A clear window, in which it stays under 1 just above the plasmon, is looked for only where the plasmon lies under 5 eV.", "At 633 nm, by axis, ε is −3.7 + 14i across c and −8.6 + 8.5i along c. Depending on the polarisation, it reflects 54% across c and 66% along c, a contrast of 13 points by the unrounded values.", "The absorption of a small sphere of it in water has no strong, clear peak between 0.5 and 5 eV, but rises to 68 μm² per μm³ by 5 eV. The sphere's plasmon needs ε₁ near −3.5 and a small ε₂.", "From 3.20 eV to 4.23 eV, ε₁ is negative for one polarisation and positive for another, and that is the widest of several such stretches. But to count as hyperbolic it has to be larger in size than ε₂ in both, and no such range is 0.05 eV wide. Within that stretch it comes nearest at 3.40 eV, where ε is 1.3 + 7.9i across c and −1.5 + 9.1i along c."]}, "run_times": {"this_property": ["r²SCAN single point with independent-particle optics (10 atoms, 294 k-points, 80 empty bands): 60 min on 4 vCPUs (AMD EPYC)."]}}